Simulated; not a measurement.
{"formula": "Cu5Sn", "space_group": "F-43m", "property": "plasma frequency and Fermi velocity", "method": {"name": "r²SCAN", "program": "The DFT code and BoltzTraP2 26.3.1", "known_error": "In our tests on 28 metals, its plasma frequencies missed the measured ones by 13% in the median and were mostly too high, most of all in the magnets Fe and FeSn, at 1.7 and 2.6 times the measured."}, "notes": ["BoltzTraP2 interpolated the bands from 560 irreducible k-points. The sums over the Fermi surface are at 300 K, without spin–orbit coupling. The plasma frequency is Drude's, unscreened. All electrons are taken to have one mean free path λ, which isn't calculated. Correlations that make electrons heavier are left out.", "The remaining notes are on the crystal's structure and ground state.", "r²SCAN puts grey tin, the reference for Sn, about 0.1 eV per atom too far below white tin, the metal (against the real difference in Mehl et al., arXiv:2010.07168). So a metal's formation energy can be about 0.1 eV too high for each Sn atom, as our fit to measured intermetallics also finds, with a wide scatter. That changes its energy above the hull only where elemental Sn is a competing phase."], "values": {"plasma_frequency_eV": 6.93, "rms_fermi_velocity_1e5_m_per_s": 7.76, "resistivity_times_mean_free_path_1e-16_ohm_m2": 8.59}, "structure": {"cell": {"a": 6.846}, "sites": [["Cu", "4a", 0, 0, 0], ["Cu", "16e", 0.6255, 0.6255, 0.6255], ["Sn", "4c", 0.25, 0.25, 0.25]], "relaxed_in": "r²SCAN", "starting_structure": "a calculated one from the Open Quantum Materials Database"}, "ground_state": {"method": "r²SCAN", "program": "dft", "energy_above_hull_meV_per_atom": 89, "magnetic_order": "none"}, "notes_on_the_results": {"notes": ["On their own k-mesh, these sums have 0.41 states per eV and atom at the Fermi level.", "The remaining notes are on the crystal's structure and ground state.", "Another structure of this formula, one from our own calculations in space group P-62m, lies 48 meV per atom below the crystal."]}, "run_times": {"this_property": ["r²SCAN single point with band energies, 6 runs (6 atoms, 8×8×8 k-mesh): from 9 s (bands at 45 k-points) to 45 s (bands at 220 k-points) on 4 vCPUs (Intel Xeon), summing to 3.0 min.", "r²SCAN single point with band energies (6 atoms, 8×8×8 k-mesh, bands at 560 k-points): 27 s on 16 vCPUs (Intel Xeon).", "BoltzTraP2, band interpolation and Boltzmann transport, 4 runs (6 atoms, 4 bands): from 8 s (45 irreducible k-points) to 13 s (560 irreducible k-points) on 4 vCPUs (AMD EPYC), summing to 39 s.", "Together these used 22 vCPU-minutes."]}}